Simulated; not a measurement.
{"formula": "Mg3ZnO4", "space_group": "R-3m", "property": "Raman spectrum", "method": {"name": "harmonic modes at Γ, from force constants, Born charges and Raman tensors by perturbation theory in r²SCAN, with Placzek's formula for a powder's areas at 532 nm and 300 K, off resonance", "program": "The DFT code, with our own scripts for the modes, their symmetries and their areas", "known_error": "In our tests on 40 insulators, half of 110 measured Raman lines were met within 1.4%, and nine in ten within 7%; the line of largest area was the one that is measured strongest in 8 of 10 crystals (whose spectra we took from memory), and no efficiency was set against a measured one."}, "notes": ["Strongest means of largest area. Widths aren't calculated, and a narrow line may stand taller.", "Only a few kinds of bond are examined in naming a mode's motion, so it may also stretch others.", "The remaining notes are on the crystal's structure and ground state.", "The gap in r²SCAN is typically 20 to 30% too narrow, by our tests."], "caution": "Some of these results are doubtful; see the notes after them.", "values": {"lines_allowed_by_symmetry": 6, "strongest_line_cm-1": 332, "strongest_line_percent_of_area": 37, "strongest_line_efficiency_1e-9_per_cm_per_sr": 12, "total_efficiency_1e-9_per_cm_per_sr": 33, "lines": [{"frequency_cm-1": 157, "symmetry": "Eg", "area_percent_of_strongest": 78, "kinetic_energy_and_motion": "Mg 58%, O 42%"}, {"frequency_cm-1": 323, "symmetry": "A1g", "area_percent_of_strongest": 30, "kinetic_energy_and_motion": "Mg 59%, O 41%"}, {"frequency_cm-1": 332, "symmetry": "Eg", "area_percent_of_strongest": 100, "kinetic_energy_and_motion": "O 87%"}, {"frequency_cm-1": 379, "symmetry": "Eg", "area_percent_of_strongest": 12, "kinetic_energy_and_motion": "O 71%, Mg 29%; stretches Mg–O"}, {"frequency_cm-1": 568, "symmetry": "A1g", "area_percent_of_strongest": 25, "kinetic_energy_and_motion": "O 100%"}, {"frequency_cm-1": 670, "symmetry": "A1g", "area_percent_of_strongest": 29, "kinetic_energy_and_motion": "O 60%, Mg 40%; stretches Mg–O"}], "optical_modes_by_where_symmetry_allows_them": {"Raman": "3A1g + 3Eg", "infrared": "4A2u + 4Eu"}, "mean_electronic_permittivity": 3.34}, "structure": {"cell": {"a": 2.987, "c": 29.208}, "sites": [["Mg", "3a", 0, 0, 0], ["Mg", "6c", 0, 0, 0.2503], ["Zn", "3b", 0, 0, 0.5], ["O", "6c", 0, 0, 0.1237], ["O", "6c", 0, 0, 0.3748]], "relaxed_in": "r²SCAN", "starting_structure": "a calculated one from the Materials Project"}, "ground_state": {"method": "r²SCAN", "program": "dft", "energy_above_hull_meV_per_atom": 26, "magnetic_order": "none"}, "notes_on_the_results": {"notes": ["The line at 157 cm⁻¹ is 78% as strong as the strongest, so the calculation's error could make them change places.", "For the three strongest lines, the sites with at least 15% of the kinetic energy are: O1 (64%) and O2 (23%) in the Eg line at 332 cm⁻¹; Mg2 (58%) and O1 (30%) in the Eg line at 157 cm⁻¹; Mg2 (59%), O1 (21%) and O2 (19%) in the A1g line at 323 cm⁻¹. An element's sites are numbered in the structure's order.", "A separate calculation of its harmonic spectrum, by frozen waves, found no imaginary mode at its own wavevectors."]}, "run_times": {"this_property": ["r²SCAN DFPT Γ-point phonons, permittivity and Born charges with their ground state (8 atoms, 128 k-points, further k-points of its own for the field's response): 31 s on 4 vCPUs (AMD EPYC).", "r²SCAN DFPT Raman tensors and χ⁽²⁾ with their ground state (8 atoms, 49 k-points, 392-point k-mesh for the density and further k-points of its own for the field's response): 23 s on 16 vCPUs (AMD EPYC).", "Together these used 8.2 vCPU-minutes."]}}